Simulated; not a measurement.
{"formula": "K5AuP2", "space_group": "P6_3/mmc", "property": "point defect", "of": {"defect": "Er on Au's site"}, "method": {"name": "DD-RSH-CAM supercell at one k-point, with the atoms held where r²SCAN+rVV10 left them after a search in PBEsol, and corrected for its size, with the 4f electrons of Er held in the core, as many as Er³⁺ has", "program": "VASP 6.6.1, with our DFT code for the band gap and the permittivities, and pydefect 0.10.1 for the correction", "known_error": "This sort of defect wasn't checked systematically, but donors' levels deeper than 0.1 eV were 0.4 eV from measured ones on average, and anion vacancies' 0.2 eV; any level at which the 4f shell of Er gains or loses an electron is missing, and so is any charge that needs one."}, "notes": ["Charges from +2 to −2 were calculated, in a supercell of 48 atoms whose images lie 9.7 Å apart. There, at one mean-value k-point, away from Γ, VASP relaxed 17 defect structures with PBEsol, and then, with r²SCAN+rVV10, the best at each charge that the defect held. A relaxation stops, often at its first step in the second functional, once it is predicted to gain under 4 meV more in the first or 8 meV in the second, and that gain is counted. One that runs out of steps may have up to 50 meV left. The size correction (after Kumagai and Oba) uses a static permittivity of 7.5 to 19.8 by axis.", "VASP then ran DD-RSH-CAM on four of the defect's structures and on the perfect cell, with the atoms held. Those are the states that were stable in r²SCAN or might become so, and the hybrid hasn't tested any other charge. The valence-band top is the perfect cell's highest level, moved by r²SCAN's step from its k-point to the true top, and the gap of 1.7 eV is DD-RSH-CAM's by our DFT code. These values leave out spin–orbit coupling, which hardly changes the ground state's gap. DD-RSH-CAM's share of exact exchange falls from 100% at short range to 19% at long range, which is the inverse of the crystal's electronic permittivity, and is half way between at 0.4 Å. Where a band edge is made of d levels whose shell isn't full, DD-RSH-CAM's gap can be far too wide: by 1 to 3 eV in the monoxides from MnO to NiO (Liu et al., 2020, J. Phys.: Condens. Matter 32, 015502). In our tests it is 0.7 eV too wide in TiO₂, whose shell is empty, and in LiCoO₂, whose cobalt has no moment, it is 6.5 eV where HSE06 gives 4.2.", "Only the nearest neighbours are listed, so longer bonds may be left out."], "caution": "Some of these results are doubtful; see the notes after them.", "structure": {"cell": {"a": 5.597, "c": 18.645}, "sites": [["K", "2c", "1/3", "2/3", 0.25], ["K", "4e", 0, 0, 0.1466], ["K", "4f", "1/3", "2/3", 0.049], ["Au", "2d", "1/3", "2/3", 0.75], ["P", "4f", "1/3", "2/3", 0.6221]], "relaxed_in": "r²SCAN+rVV10", "starting_structure": "a measured one from the Crystallography Open Database"}, "values": {"host_band_gap_eV": 1.69, "stable_charges": [2, 1, 0], "transition_levels": [{"charges": "+2/+1", "above_valence_band_eV": 0.05, "below_conduction_band_eV": 1.65}, {"charges": "+1/0", "above_valence_band_eV": 0.94, "below_conduction_band_eV": 0.76}]}, "ground_state": {"method": "r²SCAN+rVV10", "program": "our DFT code", "energy_above_hull_meV_per_atom": 0, "magnetic_order": "none"}, "notes_on_the_results": {"notes": ["As the Fermi level rises through the gap, the defect's charge goes from +2 to +1, then 0. (+2/+1) lies 0.05 eV above the valence-band top and 1.65 eV below the conduction-band bottom. (+1/0) lies 0.94 eV above the valence-band top and 0.76 eV below the conduction-band bottom. No negative state was found to be stable in the gap (though the crossing (0/−1) lies only 0.44 eV inside the conduction band).", "Counting from the valence-band top, the study from r²SCAN+rVV10's energies, in HSE06's gap of 1.2 eV, has (+1/0) at 0.76 eV. That puts (+1/0) 0.47 eV below HSE06's conduction-band bottom.", "At a charge of +2, it has 2 P at 2.55 Å, where Au had 2 P at 2.38 Å, and lies 1.3 Å off the site, and one K atom has moved 1.9 Å towards the defect's site. At a charge of +1, with one unpaired electron and 66% of the atoms' spin on one Er, it has 2 P at 2.57 Å, where Au had 2 P at 2.38 Å, and lies 1.0 Å off the site, and 3 K atoms have moved 1.3 to 1.7 Å off their sites. At a charge of 0, it has 2 P at 2.59 Å, where Au had 2 P at 2.38 Å.", "The 4f electrons of Er are held in the core, so any band edge, level or trapping that they would bring is left out. That near the valence-band top, and at so high a charge, (+2/+1) may not lie in the gap at all, given the error of the correction for the cell's size.", "The remaining notes are on the crystal's structure and ground state.", "At its size, the gap in r²SCAN+rVV10 is typically 20 to 40% too narrow, by our tests, and can be under half the real one."]}, "run_times": {"this_property": ["Our DFT code, r²SCAN DFPT permittivity and Born charges with their ground state (16 atoms, 72 k-points, further k-points of its own for the field's response): 51 s on 16 vCPUs (AMD EPYC).", "Our DFT code, RPA@r²SCAN dielectric matrix at one q-point with its ground state (16 atoms, 4 k-points, 2,110 empty bands, 100 eV screening cutoff): 70 s on 16 vCPUs (AMD EPYC).", "Our DFT code, DD-RSH-CAM single point (16 atoms, 50 k-points): 93 s on 32 vCPUs (Intel Xeon).", "Our DFT code, DD-RSH-CAM's screened stand-in single point with band energies (16 atoms, 50 k-points, bands at 1 k-point): 2.0 min on 32 vCPUs (Intel Xeon).", "Our DFT code, r²SCAN single point, 2 runs (16 atoms): 14 s (32 k-points) and 22 s (98 k-points) on 4 vCPUs (AMD EPYC).", "Our DFT code, r²SCAN single point with band energies (16 atoms, 72 k-points, bands at 47 k-points): 10 s on 16 vCPUs (AMD EPYC).", "Our DFT code, r²SCAN single point with band energies (16 atoms, 72 k-points, bands at 8 k-points): 22 s on 4 vCPUs (AMD EPYC).", "Our DFT code, HSE06 single point with band energies (16 atoms, 50 k-points, bands at 1 k-point): 73 s on 32 vCPUs (AMD EPYC).", "Our DFT code, r²SCAN single point with band energies (16 atoms, 54 k-points, bands at 4 k-points): 12 s on 4 vCPUs (AMD EPYC).", "Our DFT code, r²SCAN DFPT Γ-point phonons, permittivity and Born charges with their ground state (16 atoms, 72 k-points, further k-points of its own for the field's response): 91 s on 16 vCPUs (AMD EPYC).", "Our DFT code, r²SCAN DFPT Γ-point phonons with their ground state (16 atoms, 243 k-points): 1.7 min on 16 vCPUs (AMD EPYC).", "pydefect, finite-size charge corrections, 18 runs: 2 to 3 s each on 4 vCPUs, summing to 47 s.", "Its runs, timed or not, include those on the perfect crystal, and the semilocal search for the defect's structures."]}}